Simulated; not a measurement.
{"formula": "AuSe", "space_group": "C2/m", "property": "electron–phonon coupling and superconductivity", "method": {"name": "An attempt at harmonic phonons and their coupling to the electrons by linear response in PBEsol, with spin–orbit coupling, and then at the isotropic Eliashberg equations, with an assumed μ* of 0.13, the conventional value (arXiv:cond-mat/9604124), which we take at the phonons' root mean square energy", "program": "dft"}, "notes": ["The DFT code relaxed the crystal again in PBEsol, where its volume is 4.8% smaller and its cell's proportions change by 10%. Linear response gave its harmonic phonons and their coupling to the electrons, with spin–orbit coupling, on a mesh that stands for a supercell 15 Å wide. The electrons' smearing of 0.4 eV, with which the phonons were calculated, can hide a weak charge-density wave. For the sums over the Fermi surface, the phonons and their coupling were interpolated onto a much denser mesh.", "The second relaxation and the linear response have no dispersion forces.", "The second relaxation has no spin–orbit coupling.", "It's in PBEsol since we don't run r²SCAN's linear response with spin–orbit coupling."], "caution": "Some of these results are doubtful; see the notes after them.", "values": {"electron_phonon_coupling_lambda": null, "superconducting_temperature_K": null}, "structure": {"cell": {"a": 8.332, "b": 3.685, "c": 6.345, "beta": 105.82}, "sites": [["Au", "2a", 0, 0, 0], ["Au", "2d", 0, 0.5, 0.5], ["Se", "4i", 0.1594, 0, 0.7312]], "relaxed_in": "r²SCAN+rVV10", "starting_structure": "a measured one from the Crystallography Open Database"}, "ground_state": {"method": "r²SCAN+rVV10", "program": "dft", "energy_above_hull_meV_per_atom": 0, "magnetic_order": "none"}, "notes_on_the_results": {"notes": ["No value is given. Its phonons are real at the calculated wavevectors but come out imaginary between them, as they do in a crystal that is nearly unstable, or on a mesh that is too coarse. There were 3 runs, in which the phonons' mesh, the k-points and the Fermi surface's mesh stood for supercells of the following widths. At 11, 34 and 89 Å, some phonons came out imaginary between the calculated wavevectors, and λ was 0.19. At 13, 39 and 103 Å, some phonons came out imaginary between the calculated wavevectors, and λ was 0.20. At 15, 30 and 120 Å, the same happened. No larger mesh was tried, by our limits on a calculation's memory and time.", "The run for the linear response has 3.4 times as many states at the Fermi level as the ground state's, so its coupling could be that of another state. Relaxed again, its volume is 4.8% smaller and its cell's proportions change by 10%. The run's numbers follow all the same. They may be far off.", "Coupling: λ = 0.20, with 0.14 states per eV per atom at PBEsol's Fermi level. The phonons that couple have a logarithmic mean of 6.7 meV and a root mean square of 12.2 meV, so λ⟨ω²⟩ = 30 meV². That product goes inversely as the mass of the atoms that move, so it weighs light atoms most, and compares the strength of scattering only between crystals of like masses. The highest phonon is 28.6 meV.", "Phonons under 6.5 meV give half of λ. By wavevector, the 24% of the zone that couples most strongly gives half. The three lowest of the 12 branches give 50%. By the atoms that move, Au gives 0.13 and Se gives 0.07.", "Transition: the isotropic Eliashberg equations give none down to 0.1 K with an assumed repulsion of μ* = 0.13, or even 0.10.", "The coupling makes the electrons 1 + λ = 1.20 times as heavy, and with that their heat capacity over the temperature is γ = 0.80 mJ/(mol K²) per formula unit. The bands alone give a plasma energy of E = 2.2 eV and a Fermi speed of v = 0.55 × 10⁶ m/s, in the mean over directions. With no isotropic transition, no gap, penetration depth or coherence length is given.", "With an eighth of the points on the mesh for the Fermi surface, λ comes out within 1%. The full mesh's density of states is within 3% of the converged one. These numbers are from the run at 15, 30 and 120 Å. At q = (0.5, 0.5, 0) and q = (1, 0, −0.5) in the reciprocal axes of the cell that is given, where a distortion would double the primitive cell, the phonons are merely interpolated, so an instability there could be missed. The usual correction of the interpolated phonons, from a finer mesh of k-points, couldn't be had, so they are interpolated plainly, which can put λ a fifth or more off.", "The remaining notes are on the crystal's structure and ground state.", "The ground state's bands, in r²SCAN+rVV10, touch or overlap only slightly, and that functional can close a real gap."], "on_the_method": {"known_error": "In our tests on 11 heavy superconductors it gave 0.4 to 3.4 times the measured transition temperatures, and typically 0.8 times. Those runs had passed the checks that this one failed."}}, "run_times": {"this_property": ["PBEsol single point (4 atoms, 98 k-points): 5 s on 4 vCPUs (AMD EPYC).", "PBEsol relaxation, 2 runs (4 atoms, 400 k-points): 9 s (2 steps) and 21 s (9 steps) on 4 vCPUs (AMD EPYC).", "PBEsol relaxation (4 atoms, 2,700 k-points, 7 steps): 23 s on 16 vCPUs (AMD EPYC).", "PBEsol+SOC DFPT electron–phonon coupling with its ground state, Boltzmann resistivity and Eliashberg equations, 3 runs (4 atoms): from 83 min (405 k-points, 15-point q-mesh, 7,680-point fine k- and q-mesh) to 2.7 h (240 k-points, 30-point q-mesh, 15,360-point fine k- and q-mesh) on 60 vCPUs (Intel Xeon), summing to 5.8 h.", "Together these used 350 vCPU-hours."]}}